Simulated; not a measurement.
{"formula": "BaTi2O5", "space_group": "Pnma", "property": "relaxed structure and formation energy", "method": {"name": "r²SCAN", "program": "dft", "known_error": "On oxides and halides in our tests, it missed measured formation enthalpies by 0.07 eV per atom and volumes by 1% on average. Its competing phases and elements may have used one too. Put on one zero, their energies agreed within 0.13 meV per atom in nine of ten, but about one magnetic run in fifty ended in another state."}, "notes": ["A learned potential took the relaxation's first steps, and DFT finished it. No distortion of lower symmetry was looked for, except any that an order of spins or orbitals brings, so the crystal may be unstable against one.", "The hull is built from a list of measured and predicted phases of these elements, in the same method. Most of those were relaxed by a learned potential and then loosely by DFT, which in a few left the potential's cell as it was.", "In our tests the cohesive energies of 22 transition metals missed by 0.4 eV per atom on average, and a compound carries its elements' errors in proportion.", "A label such as Ti1 counts that element's sites, in the structure's order.", "The formation energy is relative to bcc Ba, ω-Ti (lower in r²SCAN than its usual form) and O₂ molecules.", "In a wide-gap oxide of Ti, V, Nb, Ta, Mo or W, the gap in r²SCAN is typically 0 to 15% below the measured edge of absorption, by our tests."], "structure": {"cell": {"a": 10.304, "b": 3.919, "c": 10.913}, "sites": [["Ba", "4c", 0.05, 0.25, 0.177], ["Ti", "4c", 0.1468, 0.25, 0.5923], ["Ti", "4c", 0.2662, 0.25, 0.8974], ["O", "4c", 0.0996, 0.25, 0.9246], ["O", "4c", 0.1992, 0.25, 0.417], ["O", "4c", 0.2654, 0.25, 0.7201], ["O", "4c", 0.3258, 0.25, 0.0694], ["O", "4c", 0.4893, 0.25, 0.8508]], "relaxed_in": "r²SCAN", "before_relaxation": {"source": "a calculated one from the Materials Project", "space_group": "Pnma", "cell": {"a": 10.304, "b": 3.932, "c": 10.944}, "sites": [["Ba", "4c", 0.0488, 0.25, 0.1764], ["Ti", "4c", 0.1463, 0.25, 0.5918], ["Ti", "4c", 0.2679, 0.25, 0.8972], ["O", "4c", 0.1, 0.25, 0.9251], ["O", "4c", 0.1991, 0.25, 0.4173], ["O", "4c", 0.2645, 0.25, 0.7201], ["O", "4c", 0.327, 0.25, 0.0696], ["O", "4c", 0.4873, 0.25, 0.8517]]}}, "values": {"formation_energy_eV_per_atom": -3.394, "energy_above_hull_meV_per_atom": 1, "cohesive_energy_eV_per_atom": 6.6, "band_gap_eV": 3.3, "gap_is_direct": false, "least_direct_gap_eV": 3.5, "density_g_per_cm3": 4.72, "volume_Å3_per_atom": 13.77, "magnetic_order": "none", "dimensions_of_bonding": 3, "is_polar": false, "nearest_neighbours_Å": {"Ti–O": 1.74, "Ba–O": 2.73}, "neighbours": {"Ba": "9 O at 2.73 to 3.07 Å [1 more O at 3.61 Å]", "Ti1": "5 O at 1.74 to 2.00 Å", "Ti2": "6 O (5 at 1.74 to 2.00 and 1 at 2.35 Å) [TiO₆ octahedron, uneven bonds, angles 78 to 100°]", "O1": "1 Ti at 1.74 Å and 3 Ba (2 at 2.73 and 1 at 2.80 Å)", "O2 and O4": "3 Ti at 1.98 to 2.00 Å and 1 Ba at 3.04 to 3.07 Å", "O3": "2 Ti at 1.85 and 1.93 Å (139° apart) and 2 Ba at 2.77 Å", "O5": "2 Ti at 1.74 and 2.35 Å (147° apart) and 2 Ba at 2.76 Å"}, "shortest_distances_of_other_pairs_Å": {"Ti–Ti": 3.03, "Ba–Ti": 3.63, "Ba–Ba": 3.92}, "lowest_mixture_of_other_formulas": [{"formula": "Ba4Ti13O30", "space_group": "Cmce", "share_of_atoms": 0.653, "formation_energy_eV_per_atom": -3.389, "structure_is_from": "the Materials Project"}, {"formula": "BaTiO3", "space_group": "R3m", "share_of_atoms": 0.347, "formation_energy_eV_per_atom": -3.408, "structure_is_from": "the Materials Project"}], "energy_above_that_mixture_meV_per_atom": 1}, "measured": ["Measured on BaTi2O5 (C2): band gap 3.4 eV (single crystal, optical absorption edge).", "Measured on BaTi2O5 (monoclinic, C2): density 5.2 g/cm³ (single crystal).", "Measured on BaTi2O5 (C2): volume 12.70 Å³/atom (293 K, diffraction)."], "notes_on_the_results": {"notes": ["Through its 9 O, Ba shares faces with 2 Ba and 2 Ti, edges with 2 Ba and 3 Ti, and corners with 5 Ti. Through its 5 O, Ti1 shares edges with 2 Ba and 2 Ti, and corners with 3 Ba and 4 Ti (Ti–O–Ti 139 to 158°). Through its 6 O, Ti2 shares faces with 2 Ba, edges with 1 Ba and 2 Ti, and corners with 2 Ba and 4 Ti (Ti–O–Ti 139 to 156°).", "Another structure of this formula, a measured one (COD 2013673) in space group C2, lies 4 meV per atom above the crystal, which counts as a tie, and its volume is about 7% smaller.", "The relaxed crystal is itself among the listed phases, one from the Materials Project, and the Materials Project or the COD lists a sample in its space group.", "No moments survive from a start with parallel spins.", "The band gap is indirect, from a point near k = (0.39, 0.45, 0.28) to Γ. The least direct gap lies at Γ. Here k is in the reciprocal axes of the conventional cell."]}, "run_times": {"relaxation_and_ground_state": ["The learned potential PET-MAD, first guess at the structure, which DFT may not use (32 atoms): 15 s on 4 vCPUs (Intel Xeon).", "r²SCAN single point (32 atoms, 24 k-points, spin-polarised): 21 s on 4 vCPUs (AMD EPYC).", "r²SCAN single point (32 atoms, 90 k-points): 7 s on 16 vCPUs (AMD EPYC).", "r²SCAN relaxation (32 atoms, 24 k-points, 6 steps): 10 s on 16 vCPUs (AMD EPYC).", "r²SCAN single point with band energies, 2 runs (32 atoms, 24 k-points): 6 s (bands at 19 k-points) and 11 s (bands at 62 k-points) on 16 vCPUs (AMD EPYC).", "Together these used 11 vCPU-minutes."]}}